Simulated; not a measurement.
{"formula": "Fe6OF11", "space_group": "Cm", "property": "relaxed structure and formation energy", "method": {"name": "r²SCAN+U (U = 2.5 eV on Fe)", "program": "dft", "known_error": "On oxides and halides with a U in our tests, it missed measured formation enthalpies by 0.03 eV per atom and volumes by 1% on average. Its competing phases and elements may have used any of our builds. Put on one zero, their energies agreed within 0.13 meV per atom in nine of ten, but about one magnetic run in fifty ended in another state."}, "notes": ["A learned potential took the relaxation's first steps, and DFT finished it. No distortion of lower symmetry was looked for, except any that an order of spins or orbitals brings, so the crystal may be unstable against one.", "The hull is built from a list of measured and predicted phases of these elements, in the same method. Most of those were relaxed by a learned potential and then loosely by DFT, which in a few left the potential's cell as it was.", "The energies of the metals with a U, and of O₂, F₂ and Cl₂, each have a shift that is fitted to measured formation enthalpies.", "In our tests on fluorides of Cr and Co, the method favoured the metal's higher valence by about 0.2 eV per metal atom, which bears on the energy above the hull.", "A label such as Fe1 counts that element's sites, in the structure's order.", "The formation energy is relative to Fe's fitted energy, O₂'s fitted energy and F₂'s fitted energy.", "In our tests on five chlorides and bromides, the gap in r²SCAN with a U was up to 1.5 eV too narrow. We have tested no fluoride, whose gap may be several eV too narrow.", "r²SCAN+U can choose the wrong magnetic order, or give one to a crystal that really has none."], "caution": "Some of these results are doubtful; see the notes after them.", "structure": {"cell": {"a": 9.286, "b": 6.693, "c": 7.378, "beta": 109.35}, "sites": [["Fe", "2a", 0, 0, 0], ["Fe", "2a", 0.003, 0, 0.4813], ["Fe", "2a", 0.3074, 0, 0.3239], ["Fe", "2a", 0.3319, 0, 0.8219], ["Fe", "2a", 0.6607, 0, 0.1573], ["Fe", "2a", 0.6655, 0, 0.6528], ["O", "2a", 0.1054, 0, 0.2953], ["F", "2a", 0.2475, 0, 0.0373], ["F", "2a", 0.4206, 0, 0.6074], ["F", "2a", 0.5454, 0, 0.3462], ["F", "2a", 0.7645, 0, 0.9587], ["F", "2a", 0.9001, 0, 0.6871], ["F", "4b", 0.0005, 0.2993, 0.9796], ["F", "4b", 0.1649, 0.2042, 0.6651], ["F", "4b", 0.3274, 0.2958, 0.3244]], "relaxed_in": "r²SCAN+U (U = 2.5 eV on Fe)", "before_relaxation": {"source": "a calculated one from the Alexandria database", "space_group": "Cm", "cell": {"a": 9.416, "b": 6.812, "c": 7.515, "beta": 110.02}, "sites": [["Fe", "2a", 0, 0, 0], ["Fe", "2a", 0.0035, 0, 0.4834], ["Fe", "2a", 0.3098, 0, 0.3218], ["Fe", "2a", 0.3326, 0, 0.8207], ["Fe", "2a", 0.661, 0, 0.1564], ["Fe", "2a", 0.6664, 0, 0.6528], ["O", "2a", 0.1077, 0, 0.2913], ["F", "2a", 0.2462, 0, 0.0356], ["F", "2a", 0.4215, 0, 0.6051], ["F", "2a", 0.5453, 0, 0.3466], ["F", "2a", 0.7649, 0, 0.9573], ["F", "2a", 0.9008, 0, 0.6891], ["F", "4b", 0.0003, 0.3004, 0.9799], ["F", "4b", 0.1664, 0.2038, 0.6634], ["F", "4b", 0.3277, 0.2958, 0.3228]]}}, "values": {"formation_energy_eV_per_atom": -2.444, "energy_above_hull_meV_per_atom": 24, "band_gap_eV": 1.19, "density_g_per_cm3": 4.3, "volume_Å3_per_atom": 12.02, "magnetic_order": "ferrimagnetic", "kind_of_order_is_decided_in_this_method": true, "net_moment_μB_per_formula_unit": 1.0, "dimensions_of_bonding": 3, "is_polar": true, "nearest_neighbours_Å": {"Fe–O": 1.82, "Fe–F": 1.98}, "neighbours": {"Fe1 and Fe2": "5 F at 2.01 to 2.22 Å and 1 O at 1.91 to 2.07 Å", "Fe3": "1 O at 1.82 Å and 5 F at 1.99 to 2.16 Å [FeOF₅ octahedron, uneven bonds, angles 76 to 107°]", "Fe4 and Fe5": "6 F at 1.99 to 2.13 Å [FeF₆ octahedron, angles 79 to 100°]", "Fe6": "6 F at 1.98 to 2.19 Å [FeF₆ octahedron, uneven bonds, angles 72 to 106°]", "O": "3 Fe (1 at 1.82, 1 at 1.91 and 1 at 2.07 Å)", "F1, F2, F4, F6, F7 and F8": "3 Fe at 1.98 to 2.22 Å", "F3 and F5": "3 Fe at 2.02 to 2.18 Å"}, "shortest_distances_of_other_pairs_Å": {"Fe–Fe": 3.06}, "lowest_mixture_of_other_formulas": [{"formula": "FeF2", "space_group": "P4_2/mnm", "share_of_atoms": 0.833, "formation_energy_eV_per_atom": -2.537, "structure_is_from": "the Materials Project"}, {"formula": "Fe2O3", "space_group": "R-3c", "share_of_atoms": 0.093, "formation_energy_eV_per_atom": -1.703, "structure_is_from": "the Materials Project"}, {"formula": "FeF3", "space_group": "R-3c", "share_of_atoms": 0.074, "formation_energy_eV_per_atom": -2.638, "structure_is_from": "the Materials Project"}], "energy_above_that_mixture_meV_per_atom": 24}, "notes_on_the_results": {"notes": ["Through their 1 O and 5 F, Fe1 to Fe3 each share edges with 2 Fe, and corners with 8 Fe (Fe–O/F–Fe 124 to 143°). Through their 6 F, Fe4 to Fe6 each share edges with 2 Fe, and corners with 8 Fe (Fe–F–Fe 121 to 143°).", "Another structure of this formula, one from the Materials Project in space group P1, lies 2 meV per atom below the crystal, which counts as a tie, and has nearly the same volume.", "Occupations of the d shells' natural orbitals, out of 1 for each spin, with U = 2.5 eV on Fe: Fe1, majority 1.00 × 3, 0.99 × 2 and minority 0.98, 0.10, 0.06, 0.04, 0.03; Fe2, majority 1.00 × 2, 0.99 × 2, 0.98 and minority 0.99, 0.12, 0.05, 0.04 × 2; Fe3, majority 1.00 × 2, 0.99 × 3 and minority 0.27, 0.17, 0.16, 0.12, 0.05; Fe4, majority 1.00 × 4, 0.99 and minority 0.99, 0.09, 0.06, 0.03 × 2. Other sites are left out.", "The electrons with a U may settle in several states, and this is the lowest that a search found in this cell.", "Whether the band gap is direct is left open, since the calculated cell is nearly 3 copies of a smaller one, whose bands it folds together."]}, "run_times": {"relaxation_and_ground_state": ["The learned potential PET-OMat, first guess at the structure, which DFT may not use (18 atoms): 9 s on 4 vCPUs (Intel Xeon).", "r²SCAN+U single point, 34 runs (18 atoms): from 13 s (48 k-points, light settings) to 58 s (48 k-points, spin-polarised) on 4 vCPUs (AMD EPYC), summing to 20 min.", "r²SCAN+U single point, 26 runs (spin-polarised): from 23 s to 51 s (both of those: 36 atoms, 24 k-points, light settings) on 16 vCPUs (AMD EPYC), summing to 16 min.", "r²SCAN+U search for the lowest filling of the orbitals, 2 runs (18 atoms, 16 k-points, spin-polarised, light settings): 36 s to 5.8 min each on 4 vCPUs (AMD EPYC).", "r²SCAN+U relaxation, 3 runs (spin-polarised): from 30 s (18 atoms, 48 k-points, 7 steps) to 51 s (36 atoms, 24 k-points, 7 steps) on 16 vCPUs (AMD EPYC), summing to 2.0 min.", "r²SCAN+U single point with band energies, 2 runs (18 atoms, 192 k-points, spin-polarised): 39 s (bands at 59 k-points) and 45 s (bands at 107 k-points) on 16 vCPUs (AMD EPYC).", "Together these used 7.0 vCPU-hours."]}}